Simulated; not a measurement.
{"formula": "La2O2Te", "space_group": "I4/mmm", "property": "Seebeck coefficient against doping and temperature", "of": {"carriers": "holes"}, "method": {"name": "Boltzmann equation at a constant relaxation time, on r²SCAN's bands with spin–orbit coupling", "program": "The DFT code and BoltzTraP2 26.3.1"}, "notes": ["BoltzTraP2 interpolated the bands from 282 k-points that symmetry leaves distinct, and misses further points near the edges by about 1 meV.", "Each mass is that of one parabolic band with as many holes and the same conductivity or Seebeck coefficient.", "The values without an axis are for grains of all orientations side by side.", "While one sign of carrier conducts, the coefficient depends on how the relaxation time changes with energy, and not on its length. The second set of values has scattering in proportion to the density of states, which in doped crystals missed measurements by more, nearly always falling short, and sometimes had the wrong sign.", "Doping only moves the Fermi level in the static crystal's bands, which is crude at 10²¹ per cm³. Phonon drag and polarons are left out, and whether the crystal can be so doped or so heated isn't calculated.", "The remaining notes are on the crystal's structure and ground state.", "The gap in r²SCAN is typically 20 to 30% too narrow, by our tests.", "With spin–orbit coupling a gap in r²SCAN is usually too narrow, so it needn't be nearer the real one than the gap without."], "caution": "Some of these results are doubtful; see the notes after them.", "structure": {"cell": {"a": 4.131, "c": 13.159}, "sites": [["La", "4e", 0, 0, 0.3409], ["O", "4d", 0, 0.5, 0.25], ["Te", "2a", 0, 0, 0]], "relaxed_in": "r²SCAN", "starting_structure": "a measured one from the Crystallography Open Database"}, "values": {"net_doping_per_cm3": [1e+18, 1e+19, 1e+20, 1e+21], "seebeck_coefficient_microvolt_per_K": {"300 K": [484, 294, 160, 89], "600 K": [668, 472, 291, 141], "900 K": [744, 547, 353, 172]}, "seebeck_coefficient_with_scattering_by_density_of_states_microvolt_per_K": {"300 K": [395, 204, 49, 40], "600 K": [520, 324, 148, 80], "900 K": [618, 421, 235, 123]}, "seebeck_coefficient_by_axis_microvolt_per_K": {"a": {"300 K": [484, 294, 160, 90], "600 K": [668, 472, 292, 143], "900 K": [746, 548, 355, 174]}, "c": {"300 K": [485, 295, 169, 70], "600 K": [655, 459, 275, 100], "900 K": [707, 509, 313, 118]}}, "conductivity_over_relaxation_time_1e18_per_ohm_m_s": {"300 K": [0.047, 0.46, 4.2, 38], "600 K": [0.04, 0.4, 3.9, 36], "900 K": [0.037, 0.37, 3.6, 34]}, "conductivity_over_relaxation_time_by_axis_1e18_per_ohm_m_s": {"a": {"300 K": [0.067, 0.66, 5.9, 53], "600 K": [0.057, 0.57, 5.5, 51], "900 K": [0.052, 0.52, 5.2, 49]}, "c": {"300 K": [0.0077, 0.075, 0.68, 6.8], "600 K": [0.0065, 0.065, 0.63, 5.3], "900 K": [0.0052, 0.052, 0.51, 4.2]}}, "fermi_level_below_the_valence_band_top_eV": {"300 K": [-0.07, -0.01, 0.07, 0.21], "600 K": [-0.23, -0.11, 0.02, 0.19], "900 K": [-0.42, -0.25, -0.06, 0.16]}, "conductivity_mass_in_electron_masses": {"300 K": [0.6, 0.61, 0.68, 0.75], "600 K": [0.7, 0.71, 0.72, 0.78], "900 K": [0.77, 0.77, 0.78, 0.83]}, "seebeck_mass_in_electron_masses": {"300 K": [0.93, 0.97, 1.4, 3.1], "600 K": [1.9, 2.0, 2.2, 2.8], "900 K": [2.3, 2.3, 2.4, 2.5]}, "highest_power_factor_over_relaxation_time_1e10_W_per_m_K2_s": {"300 K": 30, "600 K": 71, "900 K": 100}, "doping_at_that_power_factor_per_cm3": {"300 K": 8e+20, "600 K": 1e+21, "900 K": 1e+21}, "seebeck_coefficient_at_that_power_factor_microvolt_per_K": {"300 K": 97, "600 K": 141, "900 K": 172}, "with_a_coefficient_of_at_least_100_microvolt_per_K": {"highest_power_factor_over_relaxation_time_1e10_W_per_m_K2_s": {"300 K": 30}, "doping_at_that_power_factor_per_cm3": {"300 K": 8e+20}, "seebeck_coefficient_at_that_power_factor_microvolt_per_K": {"300 K": 101}}, "gap_of_these_bands_eV": 2.28}, "ground_state": {"method": "r²SCAN", "program": "dft", "energy_above_hull_meV_per_atom": 0, "magnetic_order": "none"}, "notes_on_the_results": {"notes": ["The bands have a gap of 2.28 eV, against a gap of 2.46 eV without spin–orbit coupling. r²SCAN puts empty f bands too low and filled ones too high, so these results would be unreliable if the narrow f bands of La lay near a band edge, which this calculation doesn't tell.", "Within 0.3 eV of their top, the valence bands have maxima at Γ (one valley).", "The highest power factor is sought among the dopings of 10¹⁷ to 10²¹ per cm³ that give the coefficient the carriers' own sign, and leave the Fermi level within 0.5 eV of the gap. At 600 and 900 K it is still rising at one of those limits. At 300 K its coefficient is under 100 μV/K in size, so the carriers' own conduction of heat would leave a poor thermoelectric."], "on_the_method": {"known_error": "In our only tests with gaps over 1 eV in r²SCAN, on three oxides and TiCoSb, whose gaps reach 2.2 eV, it fell short of all 14 measured coefficients, typically by a third."}}, "run_times": {"this_property": ["r²SCAN+SOC single point with band energies (5 atoms, 100 k-points, bands at 48 k-points): 22 s on 4 vCPUs (AMD EPYC).", "r²SCAN+SOC single point with band energies, 2 runs (5 atoms, 100 k-points): 11 s (bands at 115 k-points) and 15 s (bands at 147 k-points) on 16 vCPUs (AMD EPYC).", "BoltzTraP2, band interpolation and Boltzmann transport (5 atoms, 8 bands, 282 irreducible k-points): 5 s on 4 vCPUs (Intel Xeon).", "BoltzTraP2, band interpolation and search for valleys (5 atoms, 8 bands, 282 irreducible k-points): 3 s on 4 vCPUs (Intel Xeon).", "Together these used 8.9 vCPU-minutes."]}}